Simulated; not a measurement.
{"formula": "Mg2Ru5GeB2", "space_group": "P4/mbm", "property": "orbital make-up of the electronic states", "method": {"name": "r²SCAN, with Löwdin's projections of the states", "program": "our DFT code", "known_error": "In our tests on 61 crystals, our DFT code and VASP agreed within 0.05 eV on a centre and 1 point on a share nine times in ten, but another choice of orbitals often changes a share by 10 to 60% of itself, and typically moves a centre by 0.1 eV, or by 0.3 for an early metal's d and 0.7 for a metal's p."}, "notes": ["Our DFT code projects the states on free atoms' orbitals, made orthogonal by Löwdin's method, and our own script averages over energy, so counts and shares are approximate.", "A shell's centre is the mean energy of the middle 80% of its filled states, over all its element's atoms, and its marks are the means around their 10% and 90% points. Its count includes its share of the bonds, so a formally empty shell has one too.", "Energies are from the Fermi level, and states are counted down to −12 eV, or −17 for Ge 4s, Ge 4p and B 2p. A shell may have gaps between its marks, so its centre is a mean and needn't be a level. Weight in a distant band can pull a mark far out, and the centre too.", "Densities of states are of both spins, and are converged to about 5%, except beside narrow peaks and in dips. Those at the Fermi level are averaged over about 0.1 eV, so beside a steep edge they take in its tail.", "The rest of the states lies in shells that aren't named, such as most elements' outer s, or in no orbital, as between the atoms. Most metals' empty p shells aren't projected on, so their neighbours' counts and shares take in part of that weight."], "caution": "The crystal's structure or ground state is in some doubt; see the notes after the results.", "values": {"filled_shells": {"Ru 4d": {"electrons_per_atom": 7.5, "centre_eV": -2.45, "lower_mark_eV": -5.4, "upper_mark_eV": -0.5}, "Ge 4s": {"electrons_per_atom": 1.3, "centre_eV": -9.69, "lower_mark_eV": -11.4, "upper_mark_eV": -5.6}, "Ge 4p": {"electrons_per_atom": 2.8, "centre_eV": -4.15, "lower_mark_eV": -6.9, "upper_mark_eV": -1.3}, "B 2p": {"electrons_per_atom": 2.5, "centre_eV": -4.19, "lower_mark_eV": -6.0, "upper_mark_eV": -1.5}}, "states_at_the_fermi_level_per_eV_per_atom": 0.68, "mean_states_per_eV_per_atom_in_ranges_from_the_fermi_level": {"−1.5 to 0 eV": 0.99, "−0.3 to 0 eV": 0.78, "0 to 0.3 eV": 0.72, "0 to 1.5 eV": 0.35}, "shares_at_the_fermi_level_percent": {"Ru 4d": 84, "B 2p": 5, "Ge 4p": 3, "the rest": 7}, "states_at_the_fermi_level_per_eV_per_atom_of_its_element": {"Ru 4d": 1.14, "Ge 4s": 0.015, "Ge 4p": 0.2, "B 2p": 0.17}}, "structure": {"cell": {"a": 9.305, "c": 2.936}, "sites": [["Mg", "4g", 0.1759, 0.6759, 0], ["Ru", "2c", 0, 0.5, 0.5], ["Ru", "8j", 0.0686, 0.2129, 0.5], ["Ge", "2a", 0, 0, 0], ["B", "4g", 0.3739, 0.8739, 0]], "relaxed_in": "r²SCAN", "starting_structure": "a calculated one from the Alexandria database"}, "ground_state": {"method": "r²SCAN", "program": "our DFT code", "energy_above_hull_meV_per_atom": 56, "magnetic_order": "antiferromagnetic", "kind_of_order_is_decided_in_this_method": false}, "notes_on_the_results": {"notes": ["Within 1.5 eV of the Fermi level the density of states, per eV and atom and averaged over about 0.1 eV, is highest (1.35) at −0.85 eV. It stays above half of that from −1.98 to −0.03 eV, which reaches beyond those 1.5 eV. Within 1.5 eV of the Fermi level it is lowest (0.15) at +1.20 eV.", "The remaining notes are on the crystal's structure and ground state.", "The magnetic order is undecided, since the lowest states are too close to rank with confidence. DFT often gives a metal weak moments that the real one lacks, so this one's may not be real."]}, "run_times": {"this_property": ["Our DFT code, r²SCAN single point with density of states (40 atoms, 96 k-points, 539-point k-mesh for the density of states, spin-polarised): 5.9 min on 16 vCPUs (Intel Xeon)."]}}